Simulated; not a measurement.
{"formula": "V3O5F3", "space_group": "Cc", "property": "a calculation that gave no result", "of": {"calculation": "magnetocrystalline anisotropy", "settings": {"functional": "r2SCAN", "self-consistent": false}}, "method": {"name": "magnetocrystalline anisotropy, for the crystal as relaxed in r²SCAN+U (U = 1 eV on V)", "program": "dft"}, "notes": ["The remaining notes are on the crystal's structure and ground state.", "r²SCAN+U can choose the wrong magnetic order, or give one to a crystal that really has none.", "A U can give moments to a compound with one d electron that really has none, as it does the metal SrVO₃, and VO₂, whose ions really pair."], "caution": "The crystal's structure or ground state is in some doubt; see the notes after the results.", "structure": {"cell": {"a": 8.929, "b": 11.259, "c": 4.896, "beta": 90.89}, "sites": [["V", "4a", 0, 0.0711, 0], ["V", "4a", 0.0096, 0.4044, 0.5169], ["V", "4a", 0.2591, 0.1656, 0.5048], ["O", "4a", 0.1326, 0.0645, 0.6372], ["O", "4a", 0.1361, 0.3035, 0.6058], ["O", "4a", 0.3872, 0.1706, 0.8126], ["O", "4a", 0.3974, 0.073, 0.3171], ["O", "4a", 0.4019, 0.4527, 0.7761], ["F", "4a", 0.1177, 0.46, 0.2017], ["F", "4a", 0.1458, 0.1793, 0.151], ["F", "4a", 0.3854, 0.3032, 0.35]], "relaxed_in": "r²SCAN+U (U = 1 eV on V)", "starting_structure": "a calculated one from the Materials Project"}, "ground_state": {"method": "r²SCAN+U", "program": "dft", "energy_above_hull_meV_per_atom": 60, "magnetic_order": "ferromagnetic", "kind_of_order_is_decided_in_this_method": false}, "notes_on_the_results": {"notes": ["The anisotropy is not settled, since second variation couldn't be solved, and self-consistent runs alone aren't made for an order of so low a symmetry. The finest k-mesh has 64 points, with a smearing of 0.05 eV.", "The remaining notes are on the crystal's structure and ground state.", "Another structure of this formula, one from Alexandria in space group Cc too but with its atoms arranged differently, lies 13 meV per atom below the crystal.", "The magnetic order is undecided, since the lowest states are too close to rank with confidence.", "The gap depends on the order: in r²SCAN+U and on the same k-points, another state, with opposed spins and no net moment, has a gap that is 0.15 eV wider."]}, "run_times": {"this_calculation": ["r²SCAN single point with force-theorem magnetic anisotropy, stopped by an error (22 atoms, 64 k-points, spin-polarised): 95 s on 16 vCPUs (AMD EPYC).", "r²SCAN single point (22 atoms, 64 k-points, spin-polarised): 38 s on 16 vCPUs (AMD EPYC).", "pymatgen, Ewald sums of magnetic dipoles: 1 s on 4 vCPUs (AMD EPYC).", "Together these used 36 vCPU-minutes."]}}